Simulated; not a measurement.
{"formula": "C10H14Cl6N4Sn", "space_group": "P-1", "property": "band gap", "method": {"name": "HSE06, without phonons or spin–orbit coupling, but for the values that name the coupling", "program": "dft", "known_error": ""}, "notes": ["The change that spin–orbit coupling makes to the gap is from HSE06 made self-consistent with it.", "Coordinates of k are in the reciprocal axes of the conventional cell."], "structure": {"cell": {"a": 7.003, "b": 8.198, "c": 8.203, "alpha": 90.01, "beta": 87.67, "gamma": 66.37}, "sites": [["Sn", "1a", 0, 0, 0], ["C", "2i", 0.1997, 0.5057, 0.5922], ["C", "2i", 0.2387, 0.4126, 0.7337], ["C", "2i", 0.3212, 0.4276, 0.4485], ["C", "2i", 0.482, 0.2554, 0.4596], ["C", "2i", 0.484, 0.8285, 0.3943], ["N", "2i", 0.2878, 0.5119, 0.3069], ["N", "2i", 0.3944, 0.2493, 0.739], ["H", "2i", 0.0772, 0.6386, 0.5921], ["H", "2i", 0.1497, 0.4645, 0.8467], ["H", "2i", 0.1816, 0.639, 0.2983], ["H", "2i", 0.3811, 0.4555, 0.2076], ["H", "2i", 0.3604, 0.958, 0.3771], ["H", "2i", 0.4179, 0.1833, 0.8464], ["H", "2i", 0.4186, 0.8083, 0.6462], ["Cl", "2i", 0.0457, 0.066, 0.7129], ["Cl", "2i", 0.2165, 0.1554, 0.0881], ["Cl", "2i", 0.3105, 0.7215, 0.9696]], "relaxed_in": "r²SCAN+rVV10", "starting_structure": "a measured one from the Crystallography Open Database"}, "values": {"band_gap_eV": 3.48, "gap_type": "indirect", "valence_top_at": "zone-boundary point k = (0, 0.5, 0)", "conduction_bottom_at": "Γ", "least_direct_gap_eV": 3.52, "least_direct_gap_at": "Γ", "band_gap_with_spin_orbit_eV": 3.49, "least_direct_gap_with_spin_orbit_eV": 3.53}, "ground_state": {"method": "r²SCAN+rVV10", "program": "dft", "energy_above_hull_meV_per_atom": 147, "band_gap_eV": 2.7, "band_gap_with_spin_orbit_eV": 2.71, "magnetic_order": "none"}, "notes_on_the_results": {"notes": ["The remaining notes are on the crystal's structure and ground state.", "Its volume ends 5% smaller than in the measured structure from which it began. The calculation leaves out thermal and zero-point expansion."]}, "run_times": {"this_property": ["HSE06 single point with band energies (35 atoms, 24 k-points, bands at 4 k-points): 34 s on 32 vCPUs (Intel Xeon).", "HSE06 single point (35 atoms, 12 k-points): 20 s on 16 vCPUs (Intel Xeon).", "HSE06+SOC single point (35 atoms, 12 k-points): 1.8 min on 16 vCPUs (Intel Xeon).", "Together these used 53 vCPU-minutes."]}}